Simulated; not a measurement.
{"material": "amorphous Sm₂O₃ on GaN", "family": "amorphous insulators on GaN and silicon carbide", "design": {"channel": "GaN", "host": "Sm", "guest": null, "share": 0.1, "nitrogen": 0}, "what": "one periodic stack of amorphous Sm₂O₃ and GaN(0001), with two interfaces", "formula": "Ga120Sm40H18N120O69", "method": "Quenched from the melt with the learned potential PET-MAD, and partly relaxed in r²SCAN (our DFT code) with the channel's inner planes held. The barriers use this stack's line-up, HSE06 edges for the channel, and dielectric-dependent PBE0 edges for the vibrating glass. The channel is two mirrored halves, whose backs are capped with hydrogen and face each other across a gap.", "check_against_measurements": {"summary": "Barriers for holes were compared with 18 photoemission values from three groups, mostly of simple oxides on GaN. A change of insulator within one group's values was 0.63 eV off, against 1.03 eV for predicting no change, but among the metal oxides alone it was hardly better than predicting no change. Barriers for electrons failed the same check (1.6 eV off, no better than no change), and oxynitrides, the interface's own dipole and the other properties are unchecked.", "properties": {"barrier for holes": {"bar": "missed, with an error in a change of 0.63 eV, where 0.5 was allowed and predicting no change gives 1.03", "least_change_taken_as_resolved": "0.65 eV"}}, "failed": {"barrier for electrons": "an error in a change of 1.63 eV, against a bar of 0.50 and 1.60 for predicting no change"}}, "known_limit": "Against 12 measured cases on GaN and SiC, ten of this method's conduction edges were within about 0.8 eV, as often high as low. MgO's was about 3 eV too low, and that of an oxide of Al and Ti 1.5 eV too high. So a change in the barrier for electrons between insulators was no better than predicting none. Where our DFT code holds a lanthanide's 4f shell in the core, it uses pslibrary's PAW files with an added f projector. That projector was set by agreement with VASP, so a repeat in VASP isn't wholly independent.", "caveats": ["The learned potential treated Sm as Y. DFT has Sm with its 4f shell in the core, so the edges leave out any 4f levels.", "By our own rule, a cell is partly crystallised if its cations' strongest Bragg peak is over half a perfect crystal's. Glassy ones have 0.15 to 0.4 of it, and some lie between.", "The hybrid's gaps of these glasses can miss those of real films by about 2 eV either way. Silica's is 9.9 eV against a measured 8.9 (Afanas'ev and Stesmans, 2000), and MgO's barriers on GaN are 2.3 eV for holes and 0.1 for electrons, against a measured 1.2 and 2.8 (Supardan and colleagues, 2019)."], "quench_ps": 13.8, "partly_crystallised": false, "strongest_bragg_peak_of_the_cations": 0.402, "barriers_ev": {"electrons": 0.894, "holes": 0.964}, "r2scan_gap_at_one_k_point_ev": 2.054, "largest_force_left_ev_angstrom": 0.052, "structure_from_learned_potential": {"lattice_angstrom": [[9.567, 5.524, 0.0], [-9.567, 5.524, 0.0], [0.0, 0.0, 45.804]], "sites_fractional": [["Ga", 0.011, 0.5056, 0.614], ["Ga", 0.162, 0.837, 0.6098], ["Ga", 0.0007, 0.0039, 0.6143], ["Ga", 0.1621, 0.3266, 0.6139], ["Ga", 0.3372, 0.6675, 0.613], ["Ga", 0.3412, 0.1674, 0.6111], ["Ga", 0.4958, 0.4961, 0.6125], ["Ga", 0.6713, 0.8321, 0.6145], ["Ga", 0.4924, 0.9895, 0.613], ["Ga", 0.6699, 0.3408, 0.6106], ["Ga", 0.8371, 0.6674, 0.6131], ["Ga", 0.8226, 0.1662, 0.6154], ["N", 0.1723, 0.6714, 0.5985], ["N", 0.3338, 0.998, 0.5974], ["N", 0.1703, 0.1659, 0.599], ["N", 0.3278, 0.4966, 0.5991], ["N", 0.5046, 0.8312, 0.599], ["N", 0.5021, 0.3365, 0.5971], ["N", 0.6671, 0.6639, 0.5995], ["N", 0.8329, 0.0039, 0.6003], ["N", 0.6577, 0.1638, 0.5993], ["N", 0.8426, 0.5042, 0.5986], ["N", 0.9944, 0.8362, 0.5977], ["N", 0.9961, 0.3306, 0.6004], ["Ga", 0.1674, 0.6667, 0.5559], ["Ga", 0.3341, 1.0, 0.5553], ["Ga", 0.1668, 0.1664, 0.5563], ["Ga", 0.3322, 0.4993, 0.5563], ["Ga", 0.5009, 0.833, 0.5562], ["Ga", 0.5002, 0.334, 0.5552], ["Ga", 0.6669, 0.6665, 0.5565], ["Ga", 0.8333, 0.0007, 0.557], ["Ga", 0.6656, 0.1658, 0.5564], ["Ga", 0.8354, 0.5013, 0.556], ["Ga", 0.9986, 0.8339, 0.5556], ["Ga", 0.9992, 0.3327, 0.557], ["N", 0.0, 0.5, 0.5419], ["N", 0.1667, 0.8333, 0.5419], ["N", 0.0, 0.0, 0.5419], ["N", 0.1667, 0.3333, 0.5419], ["N", 0.3333, 0.6667, 0.5419], ["N", 0.3333, 0.1667, 0.5419], ["N", 0.5, 0.5, 0.5419], ["N", 0.6667, 0.8333, 0.5419], ["N", 0.5, 0.0, 0.5419], ["N", 0.6667, 0.3333, 0.5419], ["N", 0.8333, 0.6667, 0.5419], ["N", 0.8333, 0.1667, 0.5419], ["Ga", 0.0, 0.5, 0.4992], ["Ga", 0.1667, 0.8333, 0.4992], ["Ga", 0.0, 0.0, 0.4992], ["Ga", 0.1667, 0.3333, 0.4992], ["Ga", 0.3333, 0.6667, 0.4992], ["Ga", 0.3333, 0.1667, 0.4992], ["Ga", 0.5, 0.5, 0.4992], ["Ga", 0.6667, 0.8333, 0.4992], ["Ga", 0.5, 0.0, 0.4992], ["Ga", 0.6667, 0.3333, 0.4992], ["Ga", 0.8333, 0.6667, 0.4992], ["Ga", 0.8333, 0.1667, 0.4992], ["N", 0.1667, 0.6667, 0.4852], ["N", 0.3333, 1.0, 0.4852], ["N", 0.1667, 0.1667, 0.4852], ["N", 0.3333, 0.5, 0.4852], ["N", 0.5, 0.8333, 0.4852], ["N", 0.5, 0.3333, 0.4852], ["N", 0.6667, 0.6667, 0.4852], ["N", 0.8333, 1.0, 0.4852], ["N", 0.6667, 0.1667, 0.4852], ["N", 0.8333, 0.5, 0.4852], ["N", 0.0, 0.8333, 0.4852], ["N", 1.0, 0.3333, 0.4852], ["Ga", 0.1667, 0.6667, 0.4425], ["Ga", 0.3333, 1.0, 0.4425], ["Ga", 0.1667, 0.1667, 0.4425], ["Ga", 0.3333, 0.5, 0.4425], ["Ga", 0.5, 0.8333, 0.4425], ["Ga", 0.5, 0.3333, 0.4425], ["Ga", 0.6667, 0.6667, 0.4425], ["Ga", 0.8333, 1.0, 0.4425], ["Ga", 0.6667, 0.1667, 0.4425], ["Ga", 0.8333, 0.5, 0.4425], ["Ga", 0.0, 0.8333, 0.4425], ["Ga", 1.0, 0.3333, 0.4425], ["N", 0.0, 0.5, 0.4285], ["N", 0.1667, 0.8333, 0.4285], ["N", 0.0, 0.0, 0.4285], ["N", 0.1667, 0.3333, 0.4285], ["N", 0.3333, 0.6667, 0.4285], ["N", 0.3333, 0.1667, 0.4285], ["N", 0.5, 0.5, 0.4285], ["N", 0.6667, 0.8333, 0.4285], ["N", 0.5, 0.0, 0.4285], ["N", 0.6667, 0.3333, 0.4285], ["N", 0.8333, 0.6667, 0.4285], ["N", 0.8333, 0.1667, 0.4285], ["Ga", 0.0, 0.5, 0.3857], ["Ga", 0.1667, 0.8333, 0.3857], ["Ga", 0.0, 0.0, 0.3857], ["Ga", 0.1667, 0.3333, 0.3857], ["Ga", 0.3333, 0.6667, 0.3857], ["Ga", 0.3333, 0.1667, 0.3857], ["Ga", 0.5, 0.5, 0.3857], ["Ga", 0.6667, 0.8333, 0.3857], ["Ga", 0.5, 0.0, 0.3857], ["Ga", 0.6667, 0.3333, 0.3857], ["Ga", 0.8333, 0.6667, 0.3857], ["Ga", 0.8333, 0.1667, 0.3857], ["N", 0.1667, 0.6667, 0.3718], ["N", 0.3333, 1.0, 0.3718], ["N", 0.1667, 0.1667, 0.3718], ["N", 0.3333, 0.5, 0.3718], ["N", 0.5, 0.8333, 0.3718], ["N", 0.5, 0.3333, 0.3718], ["N", 0.6667, 0.6667, 0.3718], ["N", 0.8333, 1.0, 0.3718], ["N", 0.6667, 0.1667, 0.3718], ["N", 0.8333, 0.5, 0.3718], ["N", 0.0, 0.8333, 0.3718], ["N", 1.0, 0.3333, 0.3718], ["H", 0.3333, 1.0, 0.3495], ["H", 0.1667, 0.1667, 0.3495], ["H", 0.3333, 0.5, 0.3495], ["H", 0.5, 0.8333, 0.3495], ["H", 0.6667, 0.6667, 0.3495], ["H", 0.6667, 0.1667, 0.3495], ["H", 0.8333, 0.5, 0.3495], ["H", 0.0, 0.8333, 0.3495], ["H", 1.0, 0.3333, 0.3495], ["Ga", 0.9942, 0.5002, 0.9997], ["Ga", 0.1675, 0.8292, 0.0001], ["Ga", 0.0034, 0.0018, 0.0004], ["Ga", 0.1762, 0.3424, 0.9998], ["Ga", 0.3345, 0.6692, 0.9997], ["Ga", 0.3327, 0.1685, 0.0088], ["Ga", 0.5059, 0.5102, 0.9992], ["Ga", 0.6606, 0.8371, 0.0025], ["Ga", 0.4992, 0.0052, 0.9984], ["Ga", 0.6685, 0.3359, 0.9988], ["Ga", 0.8377, 0.6787, 0.0001], ["Ga", 0.8389, 0.1664, 0.9973], ["N", 0.1645, 0.6625, 0.0144], ["N", 0.332, 0.0006, 0.0146], ["N", 0.1668, 0.171, 0.0149], ["N", 0.3398, 0.506, 0.0145], ["N", 0.4944, 0.839, 0.015], ["N", 0.5017, 0.3371, 0.0134], ["N", 0.6693, 0.6736, 0.0149], ["N", 0.8359, 0.002, 0.0139], ["N", 0.6713, 0.1697, 0.0123], ["N", 0.8293, 0.505, 0.0137], ["N", 0.0064, 0.8383, 0.0147], ["N", 0.0032, 0.3351, 0.0127], ["Ga", 0.1664, 0.6654, 0.0565], ["Ga", 0.3333, 0.9976, 0.0576], ["Ga", 0.1645, 0.1671, 0.0578], ["Ga", 0.3344, 0.5012, 0.0566], ["Ga", 0.4986, 0.8337, 0.0569], ["Ga", 0.5029, 0.3364, 0.0572], ["Ga", 0.6674, 0.6676, 0.0569], ["Ga", 0.8337, 0.0009, 0.0565], ["Ga", 0.6678, 0.1667, 0.0556], ["Ga", 0.8332, 0.501, 0.0564], ["Ga", 0.0008, 0.8337, 0.0568], ["Ga", 0.0, 0.3334, 0.0558], ["N", 0.0, 0.5, 0.0707], ["N", 0.1667, 0.8333, 0.0707], ["N", 0.0, 0.0, 0.0707], ["N", 0.1667, 0.3333, 0.0707], ["N", 0.3333, 0.6667, 0.0707], ["N", 0.3333, 0.1667, 0.0707], ["N", 0.5, 0.5, 0.0707], ["N", 0.6667, 0.8333, 0.0707], ["N", 0.5, 0.0, 0.0707], ["N", 0.6667, 0.3333, 0.0707], ["N", 0.8333, 0.6667, 0.0707], ["N", 0.8333, 0.1667, 0.0707], ["Ga", 0.0, 0.5, 0.1134], ["Ga", 0.1667, 0.8333, 0.1134], ["Ga", 0.0, 0.0, 0.1134], ["Ga", 0.1667, 0.3333, 0.1134], ["Ga", 0.3333, 0.6667, 0.1134], ["Ga", 0.3333, 0.1667, 0.1134], ["Ga", 0.5, 0.5, 0.1134], ["Ga", 0.6667, 0.8333, 0.1134], ["Ga", 0.5, 0.0, 0.1134], ["Ga", 0.6667, 0.3333, 0.1134], ["Ga", 0.8333, 0.6667, 0.1134], ["Ga", 0.8333, 0.1667, 0.1134], ["N", 0.1667, 0.6667, 0.1274], ["N", 0.3333, 1.0, 0.1274], ["N", 0.1667, 0.1667, 0.1274], ["N", 0.3333, 0.5, 0.1274], ["N", 0.5, 0.8333, 0.1274], ["N", 0.5, 0.3333, 0.1274], ["N", 0.6667, 0.6667, 0.1274], ["N", 0.8333, 1.0, 0.1274], ["N", 0.6667, 0.1667, 0.1274], ["N", 0.8333, 0.5, 0.1274], ["N", 0.0, 0.8333, 0.1274], ["N", 1.0, 0.3333, 0.1274], ["Ga", 0.1667, 0.6667, 0.1701], ["Ga", 0.3333, 1.0, 0.1701], ["Ga", 0.1667, 0.1667, 0.1701], ["Ga", 0.3333, 0.5, 0.1701], ["Ga", 0.5, 0.8333, 0.1701], ["Ga", 0.5, 0.3333, 0.1701], ["Ga", 0.6667, 0.6667, 0.1701], ["Ga", 0.8333, 1.0, 0.1701], ["Ga", 0.6667, 0.1667, 0.1701], ["Ga", 0.8333, 0.5, 0.1701], ["Ga", 0.0, 0.8333, 0.1701], ["Ga", 1.0, 0.3333, 0.1701], ["N", 0.0, 0.5, 0.1841], ["N", 0.1667, 0.8333, 0.1841], ["N", 0.0, 0.0, 0.1841], ["N", 0.1667, 0.3333, 0.1841], ["N", 0.3333, 0.6667, 0.1841], ["N", 0.3333, 0.1667, 0.1841], ["N", 0.5, 0.5, 0.1841], ["N", 0.6667, 0.8333, 0.1841], ["N", 0.5, 0.0, 0.1841], ["N", 0.6667, 0.3333, 0.1841], ["N", 0.8333, 0.6667, 0.1841], ["N", 0.8333, 0.1667, 0.1841], ["Ga", 0.0, 0.5, 0.2268], ["Ga", 0.1667, 0.8333, 0.2268], ["Ga", 0.0, 0.0, 0.2268], ["Ga", 0.1667, 0.3333, 0.2268], ["Ga", 0.3333, 0.6667, 0.2268], ["Ga", 0.3333, 0.1667, 0.2268], ["Ga", 0.5, 0.5, 0.2268], ["Ga", 0.6667, 0.8333, 0.2268], ["Ga", 0.5, 0.0, 0.2268], ["Ga", 0.6667, 0.3333, 0.2268], ["Ga", 0.8333, 0.6667, 0.2268], ["Ga", 0.8333, 0.1667, 0.2268], ["N", 0.1667, 0.6667, 0.2408], ["N", 0.3333, 1.0, 0.2408], ["N", 0.1667, 0.1667, 0.2408], ["N", 0.3333, 0.5, 0.2408], ["N", 0.5, 0.8333, 0.2408], ["N", 0.5, 0.3333, 0.2408], ["N", 0.6667, 0.6667, 0.2408], ["N", 0.8333, 1.0, 0.2408], ["N", 0.6667, 0.1667, 0.2408], ["N", 0.8333, 0.5, 0.2408], ["N", 0.0, 0.8333, 0.2408], ["N", 1.0, 0.3333, 0.2408], ["H", 0.3333, 1.0, 0.263], ["H", 0.1667, 0.1667, 0.263], ["H", 0.3333, 0.5, 0.263], ["H", 0.5, 0.8333, 0.263], ["H", 0.6667, 0.6667, 0.263], ["H", 0.6667, 0.1667, 0.263], ["H", 0.8333, 0.5, 0.263], ["H", 0.0, 0.8333, 0.263], ["H", 1.0, 0.3333, 0.263], ["O", 0.7682, 0.5756, 0.8302], ["O", 0.5786, 0.2849, 0.8393], ["Sm", 0.9446, 0.2132, 0.6867], ["O", 0.358, 0.6625, 0.9038], ["Sm", 0.8555, 0.9602, 0.7424], ["O", 0.2002, 0.8112, 0.7755], ["O", 0.0187, 0.0137, 0.9603], ["O", 0.8287, 0.7837, 0.7151], ["O", 0.0385, 0.1094, 0.7129], ["O", 0.8614, 0.1667, 0.9567], ["O", 0.5887, 0.657, 0.8519], ["Sm", 0.8063, 0.4129, 0.808], ["O", 0.5192, 0.9515, 0.8468], ["O", 0.6181, 0.1466, 0.9071], ["Sm", 0.8202, 0.3106, 0.9304], ["Sm", 0.1631, 0.0906, 0.8678], ["O", 0.8457, 0.6655, 0.6545], ["Sm", 0.6565, 0.1618, 0.8612], ["O", 0.4771, 0.4875, 0.6524], ["Sm", 0.5138, 0.3647, 0.7373], ["O", 0.5065, 0.6614, 0.7052], ["O", 0.6568, 0.3559, 0.7714], ["Sm", 0.4604, 0.6702, 0.7515], ["O", 0.8777, 0.2991, 0.8451], ["O", 0.9604, 0.5181, 0.7736], ["O", 0.153, 0.3058, 0.6547], ["Sm", 0.221, 0.1588, 0.6787], ["O", 0.131, 0.3997, 0.7091], ["O", 0.2519, 0.055, 0.827], ["Sm", 0.7139, 0.5367, 0.9339], ["O", 0.8659, 0.3463, 0.7145], ["Sm", 0.0779, 0.8562, 0.8078], ["Sm", 0.4333, 0.1824, 0.8005], ["Sm", 0.5736, 0.9481, 0.8001], ["O", 0.7601, 0.9316, 0.825], ["O", 0.7923, 0.7099, 0.901], ["Sm", 0.914, 0.1455, 0.8124], ["Sm", 0.838, 0.6314, 0.7447], ["O", 0.6387, 0.8583, 0.9635], ["Sm", 0.4317, 0.7211, 0.8568], ["O", 0.7501, 0.18, 0.7935], ["Sm", 0.4977, 0.8642, 0.932], ["O", 0.1436, 0.8498, 0.649], ["O", 0.232, 0.5107, 0.7629], ["Sm", 0.1945, 0.6275, 0.8002], ["O", 0.1712, 0.8063, 0.9608], ["O", 0.9909, 0.8702, 0.8533], ["O", 0.4701, 0.9594, 0.6549], ["Sm", 0.9467, 0.6581, 0.8682], ["O", 0.7814, 0.1686, 0.655], ["O", 0.6586, 0.3348, 0.9581], ["O", 0.2198, 0.3097, 0.8967], ["Sm", 0.6122, 0.4713, 0.8653], ["Sm", 0.0958, 0.3749, 0.867], ["Sm", 0.148, 0.6133, 0.9332], ["O", 0.9713, 0.0103, 0.9029], ["O", 0.3417, 0.3376, 0.7089], ["Sm", 0.8028, 0.8764, 0.9368], ["O", 0.6637, 0.8879, 0.9025], ["O", 0.2193, 0.3473, 0.9607], ["O", 0.8494, 0.7224, 0.9606], ["Sm", 0.3739, 0.4847, 0.9272], ["O", 0.0166, 0.662, 0.709], ["O", 0.538, 0.5316, 0.96], ["Sm", 0.5683, 0.874, 0.6852], ["O", 0.0729, 0.1944, 0.8443], ["Sm", 0.6991, 0.1978, 0.7457], ["O", 0.6789, 0.8189, 0.655], ["Sm", 0.1777, 0.2811, 0.7455], ["O", 0.0464, 0.5331, 0.6545], ["O", 0.2296, 0.5556, 0.8432], ["O", 0.0566, 0.6681, 0.8286], ["Sm", 0.0878, 0.8864, 0.9297], ["Sm", 0.2227, 0.7542, 0.6747], ["Sm", 0.3119, 0.4908, 0.6786], ["O", 0.8888, 0.7988, 0.7787], ["O", 0.3387, 0.6649, 0.9597], ["Sm", 0.8588, 0.4844, 0.6779], ["O", 0.5196, 0.1679, 0.7182], ["Sm", 0.0592, 0.2032, 0.9313], ["O", 0.3793, 0.1706, 0.6505], ["Sm", 0.0693, 0.5223, 0.7341], ["O", 0.5095, 0.3987, 0.9091], ["O", 0.0917, 0.7255, 0.9035], ["Sm", 0.6874, 0.7108, 0.803], ["Sm", 0.6537, 0.6261, 0.6783], ["O", 0.7815, 0.4547, 0.8938], ["O", 0.993, 0.1416, 0.7709], ["O", 0.9607, 0.4905, 0.9601], ["Sm", 0.5548, 0.1708, 0.6708], ["O", 0.0278, 0.3855, 0.9122], ["O", 0.2027, 0.9694, 0.7031], ["Sm", 0.9932, 0.8525, 0.6817], ["O", 0.4743, 0.0214, 0.9592], ["O", 0.6995, 0.4961, 0.7096], ["Sm", 0.7954, 0.8658, 0.869], ["O", 0.5869, 0.5732, 0.7644], ["O", 0.3483, 0.677, 0.6541], ["Sm", 0.3211, 0.9507, 0.7387], ["O", 0.0121, 0.0209, 0.6546], ["O", 0.4292, 0.7242, 0.8028], ["O", 0.4821, 0.0478, 0.7738], ["O", 0.334, 0.2365, 0.7669], ["O", 0.7363, 0.0419, 0.7155], ["O", 0.6804, 0.3665, 0.6505], ["Sm", 0.4686, 0.1819, 0.9291], ["O", 0.2643, 0.0609, 0.9097], ["O", 0.6541, 0.8577, 0.7672], ["O", 0.3602, 0.7981, 0.7166]]}, "structure_after_r2scan": {"lattice_angstrom": [[9.567, 5.524, 0.0], [-9.567, 5.524, 0.0], [0.0, 0.0, 45.804]], "sites_fractional": [["Ga", 0.0165, 0.5067, 0.6118], ["Ga", 0.1609, 0.8413, 0.6085], ["Ga", 0.9968, 0.0019, 0.6136], ["Ga", 0.1615, 0.3243, 0.6119], ["Ga", 0.3387, 0.6701, 0.6117], ["Ga", 0.3455, 0.1662, 0.6094], ["Ga", 0.489, 0.4921, 0.6102], ["Ga", 0.671, 0.8298, 0.6135], ["Ga", 0.4936, 0.9902, 0.6119], ["Ga", 0.667, 0.3425, 0.6099], ["Ga", 0.8375, 0.6657, 0.612], ["Ga", 0.8255, 0.174, 0.6131], ["N", 0.1742, 0.6765, 0.5977], ["N", 0.3354, 0.9969, 0.596], ["N", 0.171, 0.1622, 0.5987], ["N", 0.324, 0.4972, 0.5977], ["N", 0.5068, 0.8322, 0.598], ["N", 0.501, 0.3362, 0.5954], ["N", 0.6651, 0.66, 0.5989], ["N", 0.831, 0.006, 0.5998], ["N", 0.657, 0.1661, 0.5986], ["N", 0.8446, 0.5026, 0.5982], ["N", 0.9911, 0.836, 0.5967], ["N", 0.9987, 0.332, 0.5984], ["Ga", 0.1679, 0.6678, 0.5555], ["Ga", 0.3344, 0.9998, 0.5546], ["Ga", 0.1669, 0.1656, 0.5561], ["Ga", 0.3316, 0.4996, 0.5555], ["Ga", 0.5013, 0.8334, 0.5558], ["Ga", 0.5002, 0.3338, 0.5542], ["Ga", 0.6667, 0.666, 0.5563], ["Ga", 0.8329, 0.0009, 0.5568], ["Ga", 0.665, 0.166, 0.5561], ["Ga", 0.8355, 0.5009, 0.5558], ["Ga", 0.998, 0.8339, 0.5551], ["Ga", 0.9996, 0.333, 0.556], ["N", 0.0, 0.5, 0.5419], ["N", 0.1667, 0.8333, 0.5419], ["N", 0.0, 0.0, 0.5419], ["N", 0.1667, 0.3333, 0.5419], ["N", 0.3333, 0.6667, 0.5419], ["N", 0.3333, 0.1667, 0.5419], ["N", 0.5, 0.5, 0.5419], ["N", 0.6667, 0.8333, 0.5419], ["N", 0.5, 0.0, 0.5419], ["N", 0.6667, 0.3333, 0.5419], ["N", 0.8333, 0.6667, 0.5419], ["N", 0.8333, 0.1667, 0.5419], ["Ga", 0.0, 0.5, 0.4992], ["Ga", 0.1667, 0.8333, 0.4992], ["Ga", 0.0, 0.0, 0.4992], ["Ga", 0.1667, 0.3333, 0.4992], ["Ga", 0.3333, 0.6667, 0.4992], ["Ga", 0.3333, 0.1667, 0.4992], ["Ga", 0.5, 0.5, 0.4992], ["Ga", 0.6667, 0.8333, 0.4992], ["Ga", 0.5, 0.0, 0.4992], ["Ga", 0.6667, 0.3333, 0.4992], ["Ga", 0.8333, 0.6667, 0.4992], ["Ga", 0.8333, 0.1667, 0.4992], ["N", 0.1667, 0.6667, 0.4852], ["N", 0.3333, 1.0, 0.4852], ["N", 0.1667, 0.1667, 0.4852], ["N", 0.3333, 0.5, 0.4852], ["N", 0.5, 0.8333, 0.4852], ["N", 0.5, 0.3333, 0.4852], ["N", 0.6667, 0.6667, 0.4852], ["N", 0.8333, 1.0, 0.4852], ["N", 0.6667, 0.1667, 0.4852], ["N", 0.8333, 0.5, 0.4852], ["N", 0.0, 0.8333, 0.4852], ["N", 1.0, 0.3333, 0.4852], ["Ga", 0.1667, 0.6667, 0.4425], ["Ga", 0.3333, 1.0, 0.4425], ["Ga", 0.1667, 0.1667, 0.4425], ["Ga", 0.3333, 0.5, 0.4425], ["Ga", 0.5, 0.8333, 0.4425], ["Ga", 0.5, 0.3333, 0.4425], ["Ga", 0.6667, 0.6667, 0.4425], ["Ga", 0.8333, 1.0, 0.4425], ["Ga", 0.6667, 0.1667, 0.4425], ["Ga", 0.8333, 0.5, 0.4425], ["Ga", 0.0, 0.8333, 0.4425], ["Ga", 1.0, 0.3333, 0.4425], ["N", 0.0, 0.5, 0.4285], ["N", 0.1667, 0.8333, 0.4285], ["N", 0.0, 0.0, 0.4285], ["N", 0.1667, 0.3333, 0.4285], ["N", 0.3333, 0.6667, 0.4285], ["N", 0.3333, 0.1667, 0.4285], ["N", 0.5, 0.5, 0.4285], ["N", 0.6667, 0.8333, 0.4285], ["N", 0.5, 0.0, 0.4285], ["N", 0.6667, 0.3333, 0.4285], ["N", 0.8333, 0.6667, 0.4285], ["N", 0.8333, 0.1667, 0.4285], ["Ga", 0.0, 0.5, 0.3857], ["Ga", 0.1667, 0.8333, 0.3857], ["Ga", 0.0, 0.0, 0.3857], ["Ga", 0.1667, 0.3333, 0.3857], ["Ga", 0.3333, 0.6667, 0.3857], ["Ga", 0.3333, 0.1667, 0.3857], ["Ga", 0.5, 0.5, 0.3857], ["Ga", 0.6667, 0.8333, 0.3857], ["Ga", 0.5, 0.0, 0.3857], ["Ga", 0.6667, 0.3333, 0.3857], ["Ga", 0.8333, 0.6667, 0.3857], ["Ga", 0.8333, 0.1667, 0.3857], ["N", 0.1667, 0.6667, 0.3718], ["N", 0.3333, 1.0, 0.3718], ["N", 0.1667, 0.1667, 0.3718], ["N", 0.3333, 0.5, 0.3718], ["N", 0.5, 0.8333, 0.3718], ["N", 0.5, 0.3333, 0.3718], ["N", 0.6667, 0.6667, 0.3718], ["N", 0.8333, 1.0, 0.3718], ["N", 0.6667, 0.1667, 0.3718], ["N", 0.8333, 0.5, 0.3718], ["N", 0.0, 0.8333, 0.3718], ["N", 1.0, 0.3333, 0.3718], ["H", 0.3333, 1.0, 0.3495], ["H", 0.1667, 0.1667, 0.3495], ["H", 0.3333, 0.5, 0.3495], ["H", 0.5, 0.8333, 0.3495], ["H", 0.6667, 0.6667, 0.3495], ["H", 0.6667, 0.1667, 0.3495], ["H", 0.8333, 0.5, 0.3495], ["H", 0.0, 0.8333, 0.3495], ["H", 1.0, 0.3333, 0.3495], ["Ga", 0.988, 0.4956, 0.9997], ["Ga", 0.1666, 0.8263, 0.9996], ["Ga", 0.0049, 0.9981, 0.0011], ["Ga", 0.1774, 0.3402, 0.0008], ["Ga", 0.334, 0.6657, 0.0009], ["Ga", 0.331, 0.1656, 0.0091], ["Ga", 0.5073, 0.5077, 0.0007], ["Ga", 0.6569, 0.8337, 0.0034], ["Ga", 0.4978, 0.0013, 0.0002], ["Ga", 0.6661, 0.3288, 0.0003], ["Ga", 0.8367, 0.6783, 0.0016], ["Ga", 0.8391, 0.1592, 0.998], ["N", 0.1613, 0.6576, 0.0142], ["N", 0.3293, 0.9974, 0.0153], ["N", 0.1656, 0.1686, 0.0156], ["N", 0.3406, 0.5035, 0.0155], ["N", 0.492, 0.8355, 0.0162], ["N", 0.5006, 0.3334, 0.0142], ["N", 0.6692, 0.6733, 0.0159], ["N", 0.8356, 0.9963, 0.0144], ["N", 0.6726, 0.1647, 0.0133], ["N", 0.8261, 0.5021, 0.0142], ["N", 0.0075, 0.8355, 0.0155], ["N", 0.0022, 0.3325, 0.0124], ["Ga", 0.1658, 0.665, 0.0564], ["Ga", 0.3325, 0.997, 0.0577], ["Ga", 0.1644, 0.1669, 0.0581], ["Ga", 0.3345, 0.501, 0.0571], ["Ga", 0.4984, 0.8333, 0.0576], ["Ga", 0.5023, 0.3358, 0.0575], ["Ga", 0.6674, 0.6678, 0.0575], ["Ga", 0.8337, 0.0, 0.0567], ["Ga", 0.668, 0.1659, 0.0561], ["Ga", 0.8329, 0.5009, 0.0566], ["Ga", 0.0013, 0.8336, 0.0571], ["Ga", 0.9999, 0.3333, 0.0557], ["N", 0.0, 0.5, 0.0707], ["N", 0.1667, 0.8333, 0.0707], ["N", 0.0, 0.0, 0.0707], ["N", 0.1667, 0.3333, 0.0707], ["N", 0.3333, 0.6667, 0.0707], ["N", 0.3333, 0.1667, 0.0707], ["N", 0.5, 0.5, 0.0707], ["N", 0.6667, 0.8333, 0.0707], ["N", 0.5, 0.0, 0.0707], ["N", 0.6667, 0.3333, 0.0707], ["N", 0.8333, 0.6667, 0.0707], ["N", 0.8333, 0.1667, 0.0707], ["Ga", 0.0, 0.5, 0.1134], ["Ga", 0.1667, 0.8333, 0.1134], ["Ga", 0.0, 0.0, 0.1134], ["Ga", 0.1667, 0.3333, 0.1134], ["Ga", 0.3333, 0.6667, 0.1134], ["Ga", 0.3333, 0.1667, 0.1134], ["Ga", 0.5, 0.5, 0.1134], ["Ga", 0.6667, 0.8333, 0.1134], ["Ga", 0.5, 0.0, 0.1134], ["Ga", 0.6667, 0.3333, 0.1134], ["Ga", 0.8333, 0.6667, 0.1134], ["Ga", 0.8333, 0.1667, 0.1134], ["N", 0.1667, 0.6667, 0.1274], ["N", 0.3333, 1.0, 0.1274], ["N", 0.1667, 0.1667, 0.1274], ["N", 0.3333, 0.5, 0.1274], ["N", 0.5, 0.8333, 0.1274], ["N", 0.5, 0.3333, 0.1274], ["N", 0.6667, 0.6667, 0.1274], ["N", 0.8333, 1.0, 0.1274], ["N", 0.6667, 0.1667, 0.1274], ["N", 0.8333, 0.5, 0.1274], ["N", 0.0, 0.8333, 0.1274], ["N", 1.0, 0.3333, 0.1274], ["Ga", 0.1667, 0.6667, 0.1701], ["Ga", 0.3333, 1.0, 0.1701], ["Ga", 0.1667, 0.1667, 0.1701], ["Ga", 0.3333, 0.5, 0.1701], ["Ga", 0.5, 0.8333, 0.1701], ["Ga", 0.5, 0.3333, 0.1701], ["Ga", 0.6667, 0.6667, 0.1701], ["Ga", 0.8333, 1.0, 0.1701], ["Ga", 0.6667, 0.1667, 0.1701], ["Ga", 0.8333, 0.5, 0.1701], ["Ga", 0.0, 0.8333, 0.1701], ["Ga", 1.0, 0.3333, 0.1701], ["N", 0.0, 0.5, 0.1841], ["N", 0.1667, 0.8333, 0.1841], ["N", 0.0, 0.0, 0.1841], ["N", 0.1667, 0.3333, 0.1841], ["N", 0.3333, 0.6667, 0.1841], ["N", 0.3333, 0.1667, 0.1841], ["N", 0.5, 0.5, 0.1841], ["N", 0.6667, 0.8333, 0.1841], ["N", 0.5, 0.0, 0.1841], ["N", 0.6667, 0.3333, 0.1841], ["N", 0.8333, 0.6667, 0.1841], ["N", 0.8333, 0.1667, 0.1841], ["Ga", 0.0, 0.5, 0.2268], ["Ga", 0.1667, 0.8333, 0.2268], ["Ga", 0.0, 0.0, 0.2268], ["Ga", 0.1667, 0.3333, 0.2268], ["Ga", 0.3333, 0.6667, 0.2268], ["Ga", 0.3333, 0.1667, 0.2268], ["Ga", 0.5, 0.5, 0.2268], ["Ga", 0.6667, 0.8333, 0.2268], ["Ga", 0.5, 0.0, 0.2268], ["Ga", 0.6667, 0.3333, 0.2268], ["Ga", 0.8333, 0.6667, 0.2268], ["Ga", 0.8333, 0.1667, 0.2268], ["N", 0.1667, 0.6667, 0.2408], ["N", 0.3333, 1.0, 0.2408], ["N", 0.1667, 0.1667, 0.2408], ["N", 0.3333, 0.5, 0.2408], ["N", 0.5, 0.8333, 0.2408], ["N", 0.5, 0.3333, 0.2408], ["N", 0.6667, 0.6667, 0.2408], ["N", 0.8333, 1.0, 0.2408], ["N", 0.6667, 0.1667, 0.2408], ["N", 0.8333, 0.5, 0.2408], ["N", 0.0, 0.8333, 0.2408], ["N", 1.0, 0.3333, 0.2408], ["H", 0.3333, 1.0, 0.263], ["H", 0.1667, 0.1667, 0.263], ["H", 0.3333, 0.5, 0.263], ["H", 0.5, 0.8333, 0.263], ["H", 0.6667, 0.6667, 0.263], ["H", 0.6667, 0.1667, 0.263], ["H", 0.8333, 0.5, 0.263], ["H", 0.0, 0.8333, 0.263], ["H", 1.0, 0.3333, 0.263], ["O", 0.7543, 0.5657, 0.8311], ["O", 0.5611, 0.2688, 0.8417], ["Sm", 0.9328, 0.1753, 0.6841], ["O", 0.3462, 0.6472, 0.9057], ["Sm", 0.8329, 0.9241, 0.7426], ["O", 0.2086, 0.7877, 0.7782], ["O", 0.0295, 0.0074, 0.9615], ["O", 0.7963, 0.7433, 0.7139], ["O", 0.0253, 0.0596, 0.7128], ["O", 0.8614, 0.1394, 0.9578], ["O", 0.5763, 0.6368, 0.855], ["Sm", 0.807, 0.4079, 0.8097], ["O", 0.4954, 0.9367, 0.8474], ["O", 0.5954, 0.109, 0.9085], ["Sm", 0.8079, 0.278, 0.9311], ["Sm", 0.1683, 0.0772, 0.8658], ["O", 0.8542, 0.6616, 0.6523], ["Sm", 0.654, 0.1501, 0.8608], ["O", 0.4453, 0.4601, 0.6489], ["Sm", 0.4963, 0.3255, 0.7353], ["O", 0.4952, 0.6301, 0.702], ["O", 0.6578, 0.343, 0.7705], ["Sm", 0.4433, 0.6349, 0.7487], ["O", 0.8868, 0.2948, 0.8466], ["O", 0.9497, 0.4841, 0.7709], ["O", 0.1395, 0.2904, 0.6515], ["Sm", 0.223, 0.1432, 0.6738], ["O", 0.1092, 0.3577, 0.7081], ["O", 0.2452, 0.029, 0.8248], ["Sm", 0.7302, 0.5238, 0.9377], ["O", 0.8562, 0.3284, 0.7124], ["Sm", 0.063, 0.8288, 0.8067], ["Sm", 0.4358, 0.1602, 0.8001], ["Sm", 0.5502, 0.9171, 0.8007], ["O", 0.7507, 0.9113, 0.824], ["O", 0.8113, 0.6937, 0.9019], ["Sm", 0.9026, 0.1343, 0.8125], ["Sm", 0.813, 0.5886, 0.7442], ["O", 0.6272, 0.8563, 0.965], ["Sm", 0.4272, 0.7143, 0.86], ["O", 0.7139, 0.1586, 0.8039], ["Sm", 0.4859, 0.862, 0.9316], ["O", 0.1469, 0.8745, 0.6467], ["O", 0.2194, 0.4713, 0.7627], ["Sm", 0.1859, 0.5938, 0.7999], ["O", 0.1644, 0.7935, 0.9608], ["O", 0.9985, 0.8488, 0.8546], ["O", 0.4812, 0.9612, 0.6529], ["Sm", 0.9469, 0.6243, 0.8689], ["O", 0.8004, 0.2146, 0.652], ["O", 0.6506, 0.3106, 0.9603], ["O", 0.2399, 0.3071, 0.8958], ["Sm", 0.5988, 0.4529, 0.8683], ["Sm", 0.1015, 0.3647, 0.8682], ["Sm", 0.1441, 0.5935, 0.9353], ["O", 0.9604, 0.0038, 0.9008], ["O", 0.3274, 0.3162, 0.707], ["Sm", 0.7991, 0.8794, 0.9395], ["O", 0.6511, 0.8618, 0.9025], ["O", 0.2312, 0.3449, 0.9626], ["O", 0.8543, 0.7248, 0.9624], ["Sm", 0.3876, 0.4888, 0.9295], ["O", 0.0061, 0.6489, 0.7064], ["O", 0.5557, 0.5361, 0.9624], ["Sm", 0.5557, 0.845, 0.6837], ["O", 0.0876, 0.1928, 0.8401], ["Sm", 0.7142, 0.1801, 0.7476], ["O", 0.6805, 0.8049, 0.6531], ["Sm", 0.1567, 0.2435, 0.7447], ["O", 0.0683, 0.5367, 0.6517], ["O", 0.2147, 0.5609, 0.8467], ["O", 0.0186, 0.6204, 0.8239], ["Sm", 0.0644, 0.8579, 0.9278], ["Sm", 0.2189, 0.7611, 0.6724], ["Sm", 0.2894, 0.4813, 0.6763], ["O", 0.8737, 0.7793, 0.777], ["O", 0.3415, 0.6565, 0.9614], ["Sm", 0.8655, 0.4639, 0.6738], ["O", 0.5186, 0.1383, 0.7185], ["Sm", 0.0767, 0.1922, 0.9312], ["O", 0.3947, 0.1643, 0.6478], ["Sm", 0.0714, 0.5095, 0.7315], ["O", 0.5176, 0.3903, 0.9138], ["O", 0.1073, 0.7115, 0.9023], ["Sm", 0.6578, 0.6779, 0.804], ["Sm", 0.6398, 0.5819, 0.674], ["O", 0.7746, 0.4212, 0.8938], ["O", 0.9325, 0.1462, 0.7647], ["O", 0.9378, 0.4769, 0.9603], ["Sm", 0.5748, 0.1743, 0.6715], ["O", 0.0263, 0.3641, 0.9147], ["O", 0.2075, 0.9522, 0.7], ["Sm", 0.9776, 0.845, 0.6834], ["O", 0.4625, 0.0123, 0.962], ["O", 0.6834, 0.4535, 0.7065], ["Sm", 0.7932, 0.8414, 0.8689], ["O", 0.5752, 0.5407, 0.7627], ["O", 0.3575, 0.6843, 0.652], ["Sm", 0.3135, 0.9309, 0.7386], ["O", 0.9907, 0.0159, 0.6536], ["O", 0.4298, 0.6804, 0.8049], ["O", 0.4867, 0.0312, 0.7713], ["O", 0.3064, 0.1694, 0.7632], ["O", 0.7293, 0.0206, 0.7113], ["O", 0.6656, 0.3825, 0.6487], ["Sm", 0.4549, 0.1683, 0.9309], ["O", 0.2453, 0.051, 0.9113], ["O", 0.6261, 0.834, 0.7644], ["O", 0.3254, 0.7463, 0.7168]]}, "definitions": "The barrier for holes is the channel's valence edge less the insulator's, and that for electrons is the insulator's conduction edge less the channel's. By our own rule, the glass's valence edge passes over one filled level for every 20 anions, which in oxides usually puts it 0.2 to 0.7 eV under the highest, and with nitrogen can put it further. Its conduction edge passes over up to as many empty levels that are spread over fewer than ten atoms.", "run_times": ["r²SCAN and HSE06 on the channel's crystal in our DFT code (4 atoms): 11 s on 16 vCPUs (Intel Xeon).", "melt, quench and vibrations of the glass with PET-MAD, 6 runs (95 atoms): 1,280 to 1,773 s each on 4 vCPUs (AMD EPYC).", "r²SCAN relaxation of the glass in our DFT code, 6 runs (95 atoms): 160 to 521 s each on 16 vCPUs (AMD EPYC, Intel Xeon).", "levels of the glass in our DFT code, once with HSE06 and twice with dielectric-dependent PBE0, 6 runs (95 atoms): 225 to 435 s each on 16 vCPUs (AMD EPYC, Intel Xeon).", "melt and quench of the insulator on the channel with PET-MAD, 10 runs (277 atoms): 1,149 to 1,842 s each on 16 vCPUs (AMD EPYC).", "r²SCAN relaxation of the stack in our DFT code, 10 runs (367 atoms): 485 to 1,009 s each on 16 vCPUs (AMD EPYC, Intel Xeon)."]}